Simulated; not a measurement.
{"formula": "Si2ON2", "space_group": "Cmc2_1", "property": "the thermal expansion, the Grüneisen parameter, and the volume and bulk modulus when warm", "method": {"name": "quasi-harmonic phonons, starting from the crystal as relaxed in r²SCAN", "program": "The DFT code; the learned potential PET-OMAD; the learned potential PET-MAD; the learned potential PET-OMat", "settings": {"functional": "r2SCAN", "axes": false}, "run_in": "r²SCAN", "by_quantity": ["bulk modulus: r²SCAN, Reuss's bound at 300 K", "Grüneisen parameter: r²SCAN, quasi-harmonic to first order, at 300 K", "heat capacity: r²SCAN, quasi-harmonic to first order, at constant pressure, with the electrons' part, if any, at 300 K", "linear thermal expansion: r²SCAN, quasi-harmonic to first order, at 300 K; a mean over directions", "mean linear thermal expansion: r²SCAN, quasi-harmonic to first order; a mean over directions"], "in_general": "Phonons at a few wavevectors are calculated with the crystal pulled and pushed, after relaxing it in the chosen functional. Grüneisen's relation gives the expansion, at the volume of 0 K. Further anharmonicity and magnetic disorder are left out. For 50 simple crystals at 300 K, PBEsol and r²SCAN were typically 5–10% off measurement, and one time in ten a quarter off (Adachi, 2009; Corruccini and Gniewek, 1961; others). The DFT code gives the forces and stresses. Our own scripts take the compliance and the phonons by finite differences, and sum over the modes. Learned potentials, on structures that they relaxed, usually guide the choice of wavevectors and swelling.", "caveats": ["Learned potentials only chose its wavevectors and screened its stability.", "This first-order formula was chosen here over the full quasi-harmonic one because it matched measured expansions better, and this crystal may have been among those compared."]}, "caution": "Some of these results are doubtful; see the notes after them.", "values": {"mean_linear_thermal_expansion_at_300_K_by_r²SCAN_in_10⁻⁶/K": 1.1, "mean_linear_thermal_expansion_from_300_to_1000_K_by_r²SCAN_in_10⁻⁶/K": 2.6, "mean_Grüneisen_parameter_at_300_K_by_r²SCAN": 0.24, "thermal_pressure_coefficient_at_300_K_by_r²SCAN_in_MPa/K": 0.45, "Reuss_bulk_modulus_at_300_K_by_r²SCAN_in_GPa": "140.5 (and 135.9 at 0 K without vibrations)", "heat_capacity_at_constant_pressure_at_300_K_by_r²SCAN_in_J/(K·mol_of_atoms)": 13.6, "volume_at_300_K_with_vibrations_by_r²SCAN_in_Å³_per_atom": "11.96 (and 11.87 without them)", "mean_linear_thermal_expansion_at_300_K_in_the_full_quasi-harmonic_approximation_by_r²SCAN_in_10⁻⁶/K": 1.1, "share_of_the_positive_part_of_the_expansion_at_300_K_that_modes_with_a_negative_Grüneisen_parameter_cancel_by_r²SCAN_in_%": 35}, "structure": {"cell": {"a": 8.885, "b": 5.501, "c": 4.856}, "sites": [["Si", "8b", 0.1768, 0.1506, 0], ["O", "4a", 0, 0.2108, 0.0513], ["N", "8b", 0.2183, 0.1241, 0.6552]], "relaxed_in": "r²SCAN", "starting_structure": "a measured one from the Crystallography Open Database"}, "notes_on_the_results": {"notes": ["Thermal expansion, quasi-harmonic to first order, in the DFT code with r²SCAN. The phonons are frozen waves at 2 special wavevectors, in supercells of up to 40 atoms, with the crystal pulled and pushed by up to 0.8%. As a check, a set that samples the zone more coarsely (2 special wavevectors, in supercells of up to 20 atoms) gives a mean coefficient of 1.0 × 10⁻⁶/K and a mean Grüneisen parameter of 0.22. Both sets were chosen by the learned potentials PET-OMAD and PET-MAD, which give 0.8 and 0.9 × 10⁻⁶/K for the mean coefficient, on structures that the potentials relaxed and DFT didn't.", "At 300 K the mean linear coefficient is 1.1 × 10⁻⁶/K. The mean coefficient is −0.2 at 100 K, 0.3 at 200 K, 1.8 at 400 K, 2.3 at 500 K, 2.9 at 700 K, 3.3 at 1000 K and 3.4 at 1300 K, and averages 2.6 from 300 to 1000 K. The modes and the stiffness are kept as at 0 K, so a real crystal's coefficient usually rises further when hot.", "At 300 K the coefficient is the mean Grüneisen parameter, 0.24, times the heat capacity, 1.89 J/(K cm³), over three times the bulk modulus, 140.4 GPa by Reuss's bound, all at the volume that zero-point motion gives at 0 K. The first two multiply to the thermal pressure coefficient, by which the pressure rises at fixed volume: 0.45 MPa/K. The full quasi-harmonic approximation, which lets the crystal soften as it swells and here, as a simplification, takes each frequency as a straight line in the strain, gives 1.1 × 10⁻⁶/K, and in insulators tends to overshoot.", "The lowest third of the modes, at 265 cm⁻¹ on average and with 39% of their kinetic energy on Si, have a Grüneisen parameter of −0.06, and add −0.1 × 10⁻⁶/K to the mean coefficient. For the middle third (565 cm⁻¹, 61% on Si) those are 0.46 and 0.7, and for the highest (991 cm⁻¹, 64% on N) 0.92 and 0.5. In the coarser set of wavevectors the parameters differ from these by up to 0.06, and the frequencies by up to 4%.", "Modes with a negative Grüneisen parameter, which stiffen as the crystal swells, take 0.6 × 10⁻⁶/K from the mean coefficient, which is 35% of what the rest adds. In the coarser set that share is 36%. They lie at 195 cm⁻¹ on average, with 40% of their kinetic energy on Si.", "Zero-point motion changes the static crystal's volume by +0.72%, and warming to 300 K by a further +0.02%, which makes 11.96 Å³ per atom. That takes the bulk modulus from the static crystal's 135.9 GPa to 140.5. The heat capacity at 300 K is 13.6 J/(K·mol of atoms) at constant volume, and 13.6 at constant pressure.", "The calculated modes' frequencies follow, in cm⁻¹ at the volume of 0 K, with each one's Grüneisen parameter under an even pressure in brackets. At q = (0, 1/2, 1/4), which stands for 50.0% of the zone: 179 (−0.07), 182 (0.13), 207 (−0.31), 237 (−0.06), 259 (−0.33), 276 (0.42), 289 (−0.01), 322 (0.12), 376 (−0.31), 401 (0.28), 425 (0.04), 430 (0.19), 459 (0.49), 472 (0.23), 526 (0.68), 562 (0.56), 613 (0.88), 661 (0.68), 718 (1.06), 753 (0.80), 900 (1.05), 903 (1.05), 920 (1.04), 949 (0.98), 969 (0.96), 979 (0.89), 1006 (0.85), 1067 (0.60), 1090 (0.77), 1138 (0.53). At q = (1/2, 0, 1/4), which stands for 50.0% of the zone: 134 (−1.41), 156 (−0.76), 180 (−0.49), 216 (−0.35), 260 (−0.38), 276 (1.09), 284 (0.63), 331 (0.69), 348 (0.34), 390 (0.24), 393 (−0.02), 414 (−0.13), 457 (0.14), 465 (0.44), 528 (0.35), 623 (0.69), 672 (0.67), 676 (0.65), 712 (0.88), 727 (0.90), 907 (1.06), 912 (1.10), 919 (1.08), 922 (1.11), 959 (0.92), 977 (0.87), 1015 (0.80), 1037 (0.77), 1076 (0.59), 1175 (0.52). Here q is in the reciprocal axes of the conventional cell.", "In DFT the crystal is stable at the wavevectors that were calculated, near the volume that zero-point motion gives it, and hasn't been tested elsewhere. It is stable throughout the zone in the learned potentials PET-OMAD, PET-MAD and PET-OMat, on structures that the potentials relaxed and DFT didn't. Left out are defects, melting and other changes of phase, and any anharmonicity beyond the modes' shift with strain."]}, "run_times": {"this_calculation": ["The learned potential PET-OMAD, relaxation, and quasi-harmonic phonons in supercells (10-atom unit cell): 63 s on 4 vCPUs (AMD EPYC).", "The learned potential PET-MAD, relaxation, and quasi-harmonic phonons in supercells (10-atom unit cell): 81 s on 4 vCPUs (AMD EPYC).", "The learned potential PET-OMat, relaxation, and quasi-harmonic phonons in supercells (10-atom unit cell): 57 s on 4 vCPUs (AMD EPYC).", "r²SCAN single point, 84 runs: from 7 s (10 atoms, 216 k-points) to 16 s (20 atoms, 45 k-points) on 4 vCPUs (AMD EPYC), summing to 17 min.", "r²SCAN single point, 62 runs (40 atoms, 24 k-points): 7 to 18 s each on 16 vCPUs, summing to 10 min.", "Together these used 4.1 vCPU-hours."]}}